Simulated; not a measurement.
{"formula": "PbTeO3", "space_group": "P4_1", "property": "Raman spectrum", "method": {"name": "harmonic modes at Γ, from force constants, Born charges and Raman tensors by perturbation theory in r²SCAN, with Placzek's formula for a powder's areas at 532 nm and 300 K, off resonance", "program": "The DFT code, with our own scripts for the modes, their symmetries and their areas", "known_error": "In our tests on 40 insulators, half of 110 measured Raman lines were met within 1.4%, and nine in ten within 7%; the line of largest area was the one that is measured strongest in 8 of 10 crystals (whose spectra we took from memory), and no efficiency was set against a measured one."}, "notes": ["Strongest means of largest area. Widths aren't calculated, and a narrow line may stand taller.", "Only a few kinds of bond are examined in naming a mode's motion, so it may also stretch others.", "The vibrations are calculated without spin–orbit coupling, which can shift them with such heavy atoms.", "Stability away from Γ wasn't calculated.", "The remaining notes are on the crystal's structure and ground state.", "The gap in r²SCAN is typically 20 to 30% too narrow, by our tests.", "With spin–orbit coupling a gap in r²SCAN is usually too narrow, so it needn't be nearer the real one than the gap without."], "caution": "Some of these results are doubtful; see the notes after them.", "values": {"lines_allowed_by_symmetry": 43, "strongest_line_cm-1": 125, "strongest_line_percent_of_area": 14, "strongest_line_efficiency_1e-9_per_cm_per_sr": 410, "total_efficiency_1e-9_per_cm_per_sr": 3000, "lines": [{"frequency_cm-1": 38, "symmetry": "A", "area_percent_of_strongest": null, "kinetic_energy_and_motion": "Pb 83%"}, {"frequency_cm-1": 38, "symmetry": "B", "area_percent_of_strongest": null, "kinetic_energy_and_motion": "Pb 60%, Te 22%, O 17%"}, {"frequency_cm-1": 42, "symmetry": "B", "area_percent_of_strongest": null, "kinetic_energy_and_motion": "Pb 44%, O 29%, Te 27%"}, {"frequency_cm-1": 47, "symmetry": "A", "area_percent_of_strongest": null, "kinetic_energy_and_motion": "Pb 63%, Te 27%"}, {"frequency_cm-1": 59, "symmetry": "E", "area_percent_of_strongest": 20, "kinetic_energy_and_motion": "Pb 64%, Te 20%, O 16%"}, {"frequency_cm-1": 62, "symmetry": "E", "area_percent_of_strongest": 11, "kinetic_energy_and_motion": "Pb 81%"}, {"frequency_cm-1": 70, "symmetry": "B", "area_percent_of_strongest": 13, "kinetic_energy_and_motion": "Pb 74%"}, {"frequency_cm-1": 72, "symmetry": "A", "area_percent_of_strongest": 16, "kinetic_energy_and_motion": "Te 47%, Pb 34%, O 19%; shifts TeO₃ groups"}, {"frequency_cm-1": 78, "symmetry": "B", "area_percent_of_strongest": 11, "kinetic_energy_and_motion": "Pb 59%, O 32%"}, {"frequency_cm-1": 91, "symmetry": "A", "area_percent_of_strongest": 3, "kinetic_energy_and_motion": "Te 48%, O 42%; shifts TeO₃ groups"}, {"frequency_cm-1": 96, "symmetry": "E", "area_percent_of_strongest": 97, "kinetic_energy_and_motion": "O 42%, Te 35%, Pb 23%"}, {"frequency_cm-1": 106, "symmetry": "A", "area_percent_of_strongest": 23, "kinetic_energy_and_motion": "O 66%, Te 19%, Pb 15%"}, {"frequency_cm-1": 108, "symmetry": "E", "area_percent_of_strongest": 5, "kinetic_energy_and_motion": "Pb 43%, Te 31%, O 26%"}, {"frequency_cm-1": 115, "symmetry": "B", "area_percent_of_strongest": 18, "kinetic_energy_and_motion": "Te 50%, O 25%, Pb 25%; shifts TeO₃ groups"}, {"frequency_cm-1": 123, "symmetry": "E", "area_percent_of_strongest": 19, "kinetic_energy_and_motion": "Te 60%, O 25%; shifts TeO₃ groups"}, {"frequency_cm-1": 125, "symmetry": "A", "area_percent_of_strongest": 100, "kinetic_energy_and_motion": "O 56%, Pb 27%, Te 17%; turns TeO₃ groups"}, {"frequency_cm-1": 139, "symmetry": "B", "area_percent_of_strongest": 5, "kinetic_energy_and_motion": "Te 67%, O 20%; shifts TeO₃ groups"}, {"frequency_cm-1": 149, "symmetry": "B", "area_percent_of_strongest": 10, "kinetic_energy_and_motion": "Te 47%, O 39%; turns TeO₃ groups"}, {"frequency_cm-1": 155, "symmetry": "E", "area_percent_of_strongest": 14, "kinetic_energy_and_motion": "O 71%, Te 26%; turns TeO₃ groups"}, {"frequency_cm-1": 177, "symmetry": "E", "area_percent_of_strongest": 14, "kinetic_energy_and_motion": "O 68%, Te 23%; turns TeO₃ groups"}, {"frequency_cm-1": 182, "symmetry": "A", "area_percent_of_strongest": 11, "kinetic_energy_and_motion": "O 70%, Te 26%; turns TeO₃ groups"}, {"frequency_cm-1": 183, "symmetry": "B", "area_percent_of_strongest": 2, "kinetic_energy_and_motion": "O 90%; turns TeO₃ groups"}, {"frequency_cm-1": 226, "symmetry": "A", "area_percent_of_strongest": 5, "kinetic_energy_and_motion": "O 79%; turns TeO₃ groups"}, {"frequency_cm-1": 235, "symmetry": "E", "area_percent_of_strongest": 16, "kinetic_energy_and_motion": "O 82%; turns TeO₃ groups"}, {"frequency_cm-1": 242, "symmetry": "B", "area_percent_of_strongest": 13, "kinetic_energy_and_motion": "O 88%; turns TeO₃ groups"}, {"frequency_cm-1": 284, "symmetry": "A", "area_percent_of_strongest": 67, "kinetic_energy_and_motion": "O 81%, Te 17%; bends TeO₃ groups"}, {"frequency_cm-1": 294, "symmetry": "A", "area_percent_of_strongest": 31, "kinetic_energy_and_motion": "O 91%; bends TeO₃ groups"}, {"frequency_cm-1": 316, "symmetry": "E", "area_percent_of_strongest": 7, "kinetic_energy_and_motion": "O 90%; bends TeO₃ groups"}, {"frequency_cm-1": 326, "symmetry": "B", "area_percent_of_strongest": 9, "kinetic_energy_and_motion": "O 90%; bends TeO₃ groups"}, {"frequency_cm-1": 327, "symmetry": "E", "area_percent_of_strongest": 2, "kinetic_energy_and_motion": "O 93%; bends TeO₃ groups"}, {"frequency_cm-1": 357, "symmetry": "A", "area_percent_of_strongest": 1, "kinetic_energy_and_motion": "O 94%; bends TeO₃ groups"}, {"frequency_cm-1": 368, "symmetry": "B", "area_percent_of_strongest": 3, "kinetic_energy_and_motion": "O 97%; bends TeO₃ groups"}, {"frequency_cm-1": 369, "symmetry": "B", "area_percent_of_strongest": 3, "kinetic_energy_and_motion": "O 93%; bends TeO₃ groups"}, {"frequency_cm-1": 383, "symmetry": "E", "area_percent_of_strongest": 4, "kinetic_energy_and_motion": "O 95%; bends TeO₃ groups"}, {"frequency_cm-1": 625, "symmetry": "A", "area_percent_of_strongest": 10, "kinetic_energy_and_motion": "O 88%; stretches Te–O antisymmetrically"}, {"frequency_cm-1": 635, "symmetry": "B", "area_percent_of_strongest": 18, "kinetic_energy_and_motion": "O 87%; stretches Te–O antisymmetrically"}, {"frequency_cm-1": 643, "symmetry": "E", "area_percent_of_strongest": 22, "kinetic_energy_and_motion": "O 88%; stretches Te–O antisymmetrically"}, {"frequency_cm-1": 645, "symmetry": "B", "area_percent_of_strongest": 8, "kinetic_energy_and_motion": "O 88%; stretches Te–O antisymmetrically"}, {"frequency_cm-1": 649, "symmetry": "A", "area_percent_of_strongest": 11, "kinetic_energy_and_motion": "O 91%; stretches Te–O antisymmetrically"}, {"frequency_cm-1": 660, "symmetry": "E", "area_percent_of_strongest": 17, "kinetic_energy_and_motion": "O 90%; stretches Te–O antisymmetrically"}, {"frequency_cm-1": 728, "symmetry": "A", "area_percent_of_strongest": 50, "kinetic_energy_and_motion": "O 94%; stretches Te–O symmetrically"}, {"frequency_cm-1": 733, "symmetry": "B", "area_percent_of_strongest": 6, "kinetic_energy_and_motion": "O 93%; stretches Te–O symmetrically"}, {"frequency_cm-1": 746, "symmetry": "E", "area_percent_of_strongest": 31, "kinetic_energy_and_motion": "O 92%; stretches Te–O symmetrically"}], "optical_modes_by_where_symmetry_allows_them": {"Raman": "15B", "Raman and infrared": "14A + 14E"}, "mean_electronic_permittivity": 4.94}, "structure": {"cell": {"a": 5.363, "c": 11.998}, "sites": [["Pb", "4a", 0.2442, 0.2441, 0], ["Te", "4a", 0.2497, 0.2562, 0.4913], ["O", "4a", 0.018, 0.6143, 0.3387], ["O", "4a", 0.0634, 0.8801, 0.9521], ["O", "4a", 0.1215, 0.4773, 0.5976]], "relaxed_in": "r²SCAN", "starting_structure": "a calculated one from the Materials Project"}, "ground_state": {"method": "r²SCAN", "program": "dft", "energy_above_hull_meV_per_atom": 0, "magnetic_order": "none"}, "notes_on_the_results": {"notes": ["Its lines under 50 cm⁻¹ aren't counted among the strongest, in the shares or in the efficiencies. They lie close to the laser's own line, and their areas go nearly as the inverse square of an unsure frequency. As calculated, and in percent of the strongest line above 50 cm⁻¹, those areas are under 1 at 38, 23 at 38, 6 at 42 and 6 at 47 cm⁻¹.", "The line at 96 cm⁻¹ is 97% as strong as the strongest, so a small error could make them change places.", "In the vibration at 125 cm⁻¹, with the largest move of an atom taken as 0.1 Å, the first-order changes of length include 0.00 to +0.03 Å for Pb–O (2.25 to 2.69 Å long, and changing most at 2.51).", "For the three strongest lines above 50 cm⁻¹, the sites with at least 15% of the kinetic energy are: Pb (27%), O2 (25%), O1 (17%) and Te (17%) in the A line at 125 cm⁻¹; Te (35%), Pb (23%), O3 (20%) and O1 (17%) in the E line at 96 cm⁻¹; O1 (41%), O3 (20%), O2 (19%) and Te (17%) in the A line at 284 cm⁻¹. An element's sites are numbered in the structure's order.", "Polar modes are given at their transverse frequencies, with only the Raman area that is scattered within about 15 cm⁻¹ of those. Their longitudinal and oblique waves scatter at other frequencies, up to 761 cm⁻¹, and are left out of the lines, the total and the shares."]}, "run_times": {"this_property": ["r²SCAN DFPT Γ-point phonons, permittivity and Born charges with their ground state (20 atoms, 36 k-points, further k-points of its own for the field's response): 4.5 min on 4 vCPUs (Intel Xeon Platinum 8375C).", "r²SCAN DFPT Raman tensors and χ⁽²⁾ with their ground state (20 atoms, 18 k-points, 108-point k-mesh for the density and further k-points of its own for the field's response): 2.5 min on 16 vCPUs (AMD EPYC).", "Together these used 59 vCPU-minutes."]}}